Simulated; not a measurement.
{"fragment": "acac", "formula": "C5H7O2", "abbreviations": {"acac": "acetylacetonate, C5H7O2"}, "face": "Al₃Sc(111)", "about": "Part of a network of reactions for the thermal atomic layer deposition of Al3Sc on itself. The slab was cut from the crystal at rev-vdW-DF2's lattice (a = 4.094 Å), and is 7.3 Å thick, with its lowest 50% of atoms held and Al and Sc outermost. In rev-vdW-DF2 it had the lowest surface energy of 9 endings of 5 low-index faces that aren't polar, each in its smallest cell, at chemical potentials midway between those of the film's equilibria with its two neighbouring solids. In rev-vdW-DF2's tests of this slab with Cl, CO and an adatom, a finer k-mesh than the energies' moved an energy of adsorption by up to 0.03 eV (2.3%), a wider cell (where the site was the same) by 0.04 eV (2.8%), and more held layers by 0.11 eV (7.6%), where the percentages are of those energies' mean size.", "method": "Plane-wave PAW DFT. rev-vdW-DF2 made the structures and vibrations, from starts that learned potentials proposed, and r²SCAN+rVV10, optB88-vdW and RPBE are single points on those structures. optB88-vdW is close kin to rev-vdW-DF2, so their agreement shows little, and RPBE has no dispersion, so it binds large fragments too weakly. A star marks what is adsorbed. Each fragment is alone in its cell on a clean face, where a film that grows is crowded and rough. Energies are electronic, with no zero-point energy unless they say so. The slab is Al48Sc16, with its lowest 32 atoms held, in a cell of 1.16 nm² by 25 Å, with a dipole correction. Its k-mesh is 2×2 shifted for structures and 3×3 shifted for energies, which are extrapolated from a Gaussian smearing of 0.2 eV. Each energy had a search for lower electronic states. rev-vdW-DF2's also tested for a magnet, and the other methods have spin only where it found one. Free molecules and solids were relaxed in rev-vdW-DF2 too, in cells and meshes of their own, and each method has one cutoff for them and the slab. Atoms count as bonded within 1.22 times the sum of their covalent radii plus 0.1 Å, and hollows of different stacking aren't told apart. Wavenumbers are with the slab held still, so by the reduced mass the stretch of a bond to one of its atoms is too low, by up to about half where that atom is much the lighter.", "search": "The learned potential PET-MAD relaxed 112 starts, which were made by docking it at random sites. It then tried 96 changes to the lowest. Another learned potential relaxed 144 more starts. DFT relaxed 5 of the proposed structures.", "known_errors": ["Against 9 binding energies of H, O and small molecules on Ru, Rh and Ir, derived from measurements, the mean absolute error was 0.33 eV (29% of the mean size) in rev-vdW-DF2, 0.49 (43%) in r²SCAN+rVV10, 0.33 (29%) in optB88-vdW and 0.29 (25%) in RPBE. In rev-vdW-DF2, all of them were too strong. RPBE's error is mostly that of NH₃ and two alkanes, which it binds too weakly or not at all. In rev-vdW-DF2, 7 differences between them of over 0.2 eV (0.61 on average) were 25% off, and 100% had the right sign. So rev-vdW-DF2 missed our pass mark (0.2 eV and 25%, with differences under 50% off and 85% right in sign). Trends between faces are barely tested. No measured case had a halogen, a precursor or a large ligand, or was on Mo or a compound.", "A random 75 early fragments were searched again, about three times as hard and from another seed. In rev-vdW-DF2 that found a state over 0.1 eV lower (3% of a mean formation energy) in 6 of them, by at most 0.8 eV. The larger ones among them had had about 50 to 65 starts on PET-MAD, where later ones have 112."], "first_starts_that_became_something_else_on_PET-MAD": {"CH3CCHC(CH3)O* + O*": 3}, "formation_energy_eV": {"reaction": "5 CH4(g) + 2 H2O(g) → acac* + 8.5 H2(g)", "rev-vdW-DF2": 2.9, "r²SCAN+rVV10": 3.51, "optB88-vdW": 2.64, "RPBE": 5.01, "range": "2.37 eV, 67% of their mean size (0.87 eV without RPBE)", "signs": "agree"}, "in_rev-vdW-DF2": {"bonded": "O to 1 Al and 1 Sc (×2)", "bonds_to_the_slab_Å": {"O6–Al(s)": [1.95], "O6–Sc(s)": [2.17], "O14–Al(s)": [1.95], "O14–Sc(s)": [2.17]}, "own_bonds_Å": {"C1–C5": 1.49, "C5–O6": 1.33, "C5–C7": 1.39, "C7–C9": 1.39, "C9–C10": 1.49, "C9–O14": 1.33}, "bader_charge_e": -1.39, "bader_charges_e": {"C1": 0.01, "C5": 0.59, "O6": -1.38, "C7": -0.01, "C9": 0.59, "C10": 0.01, "O14": -1.38}, "work_function_eV": {"clean": 4.43, "with_it": 3.51}, "d_band_centre_of_the_bonded_atoms_when_clean_eV": 1.95, "largest_move_of_a_slab_atom_Å": 0.21, "wavenumbers_cm-1": "38 54 104 131 152 170 172 181 200 236 300 418 442 459 523 582 645 797 922 924 996 999 1006 1009 1153 1262 1294 1351 1353 1364 1406 1407 1419 1453 1532 2881 2884 2916 2916 3041 3041 3114", "poses_and_their_eV_above_it_on_the_structures_mesh": [["C to 1 Sc; H to 1 Sc; C to 1 Al and 1 Sc; O to 1 Al and 1 Sc (×2)", -0.02], ["O to 1 Al and 1 Sc (×2)", 0.0], ["O to 1 Al and 1 Sc (×2); C to 1 Al", 0.02], ["O to 2 Al and 1 Sc; C to 1 Al; O to 1 Al and 1 Sc", 0.04], ["O to 1 Al and 1 Sc (×2); C to 1 Al and 1 Sc", 0.05]], "structure_Å": "C1 0.00 0.00 3.45; H2 -1.08 -0.03 3.21; H3 0.42 -0.96 3.09; H4 0.13 0.07 4.53; C5 0.64 1.13 2.73; O6 0.54 1.07 1.41; C7 1.29 2.19 3.36; H8 1.33 2.17 4.45; C9 1.88 3.28 2.73; C10 2.54 4.40 3.45; H11 3.58 4.52 3.09; H12 2.02 5.35 3.21; H13 2.54 4.26 4.53; O14 1.89 3.40 1.41; Sc(s) -0.35 -0.19 -0.12; Al(s) 1.01 2.35 0.02; Sc(s) 2.53 4.80 -0.12"}, "run_times": ["a search for a fragment's poses with the learned potential PET-MAD (78 atoms): 840 s on 16 vCPUs (AMD EPYC).", "relaxations with a learned potential, and not DFT (78 atoms): 34 s on one shared H100.", "rev-vdW-DF2 relaxation of a slab, 6 runs (64 to 78 atoms): 17 to 245 s each on 16 vCPUs (AMD EPYC, Intel Xeon).", "rev-vdW-DF2 single point on a slab, with a search for lower electronic states, 4 runs (64 to 78 atoms): 14 to 314 s each on 16 vCPUs (AMD EPYC, Intel Xeon).", "r²SCAN+rVV10 single point on a slab, with a search for lower electronic states, 2 runs (64 to 78 atoms): 59 to 78 s each on 16 vCPUs (AMD EPYC).", "optB88-vdW single point on a slab, with a search for lower electronic states, 2 runs (64 to 78 atoms): 23 to 24 s each on 16 vCPUs (AMD EPYC).", "RPBE single point on a slab, with a search for lower electronic states, 2 runs (64 to 78 atoms): 12 to 23 s each on 16 vCPUs (AMD EPYC, Intel Xeon).", "rev-vdW-DF2 force constants of an adsorbate by finite differences in the DFT code, 3 runs (78 atoms): 228 to 1,150 s each on 16 vCPUs (AMD EPYC, Intel Xeon)."]}